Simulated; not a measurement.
{"formula": "BaRuGa3", "space_group": "Cm", "property": "plasma frequency and Fermi velocity", "method": {"name": "r²SCAN", "program": "The DFT code and BoltzTraP2 26.3.1", "known_error": "In our tests on 28 metals, its plasma frequencies missed the measured ones by 13% in the median and were mostly too high, most of all in the magnets Fe and FeSn, at 1.7 and 2.6 times the measured."}, "notes": ["BoltzTraP2 interpolated the bands from 687 irreducible k-points. The sums over the Fermi surface are at 300 K, without spin–orbit coupling. The plasma frequency is Drude's, unscreened. All electrons are taken to have one mean free path λ, which isn't calculated. Correlations that make electrons heavier are left out."], "caution": "Some of these results are doubtful; see the notes after them.", "structure": {"cell": {"a": 11.621, "b": 6.473, "c": 6.998, "beta": 121.57}, "sites": [["Ba", "2a", 0, 0, 0], ["Ba", "2a", 0.2579, 0, 0.6304], ["Ru", "2a", 0.4431, 0, 0.2875], ["Ru", "2a", 0.6164, 0, 0.8028], ["Ga", "2a", 0.5659, 0, 0.0979], ["Ga", "2a", 0.7003, 0, 0.5368], ["Ga", "4b", 0.2753, 0.259, 0.0807], ["Ga", "4b", 0.4713, 0.298, 0.5388]], "relaxed_in": "r²SCAN", "starting_structure": "a calculated one from the Alexandria database"}, "values": {"plasma_frequency_eV": 1.16, "rms_fermi_velocity_1e5_m_per_s": 2.96, "resistivity_times_mean_free_path_1e-16_ohm_m2": 125, "lowest_plasma_frequency_eV": 0.61, "highest_plasma_frequency_eV": 1.49, "resistivity_times_mean_free_path_along_best_axis_1e-16_ohm_m2": 72.8, "resistivity_times_mean_free_path_along_worst_axis_1e-16_ohm_m2": 268}, "ground_state": {"method": "r²SCAN", "program": "dft", "energy_above_hull_meV_per_atom": 67, "magnetic_order": "none"}, "notes_on_the_results": {"notes": ["The plasma frequency is 1.49 eV along b, 1.19 at 5° from a and 0.61 at 5° from the normal to the ab plane, with a root mean square of 1.16. On their own k-mesh, these sums have 0.13 states per eV and atom at the Fermi level.", "The resistivity times λ is 72.8 × 10⁻¹⁶ Ω m² along b, 152 at 15° from the normal to the bc plane and 268 at 15° from c, with a harmonic mean of 125.", "In this method it has few carriers, whose number rests on a slight overlap of the bands, so these figures are only rough.", "The remaining notes are on the crystal's structure and ground state.", "The crystal lies 67 meV per atom above another structure of this formula, one from Alexandria in space group Pm-3m."]}, "run_times": {"this_property": ["r²SCAN single point with band energies, 5 runs (10 atoms, 192 k-points): from 12 s (bands at 95 k-points) to 68 s (bands at 687 k-points) on 16 vCPUs (Intel Xeon), summing to 3.8 min.", "BoltzTraP2, band interpolation and Boltzmann transport, 3 runs (10 atoms, 3 bands): from 2 s (95 irreducible k-points) to 3 s (687 irreducible k-points) on 4 vCPUs (AMD EPYC), summing to 7 s.", "Together these used 61 vCPU-minutes."]}}